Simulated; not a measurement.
{"formula": "CuAuSn", "space_group": "I4/mmm", "property": "shifts of the vibrations at Γ with pressure", "method": {"name": "harmonic modes at Γ, from force constants by perturbation theory in r²SCAN, in cells with 2% less and more volume, with the shape and atoms relaxed", "program": "The DFT code, with our own scripts for the modes and their slopes", "known_error": "In our only test on a metal, Sb, the slope was nearly twice the measured one, while in 14 insulators without moments, half of 62 measured slopes, all under 10 cm⁻¹ per GPa, were met within 0.4."}, "notes": ["A Grüneisen parameter is −d ln ν/d ln V, and a slope is that times the frequency over the bulk modulus, both at zero pressure and 0 K.", "Under 50 cm⁻¹ neither a Grüneisen parameter nor a slope counts as a value, since a small error in the forces can change them much.", "In our tests, two codes' Grüneisen parameters differed by up to 0.15 for lines above 170 cm⁻¹, and mostly by up to 0.4 for those from 90 to 150, and none under 90 was compared. For a line near 90 cm⁻¹ that pressure softens fast, they were −5.9 and −4.4.", "In our tests on 20 non-magnetic metals in r²SCAN, 1.5 times the k-points along each axis changed the highest line's Grüneisen parameter by 3% or less in 18, and by 10 and 14% in the other two.", "The k-points can move a metal's low modes far: in our tests a denser mesh raised one by half in one metal, and made a large imaginary one real in another.", "The values leave out spin–orbit coupling."], "caution": "Some of these results are doubtful; see the notes after them.", "values": {"highest_mode_slope_cm-1_per_GPa": 3.8, "highest_mode_gruneisen_parameter": 2.28, "least_gruneisen_parameter_of_modes_from_50_cm-1": 1.2, "modes": [{"frequency_cm-1": 35, "symmetry": "Eu", "allowed_in": "infrared", "gruneisen_parameter": null, "slope_cm-1_per_GPa": null, "kinetic_energy_and_motion": "Cu 67%, Au 23%"}, {"frequency_cm-1": 56, "symmetry": "Eg", "allowed_in": "Raman", "gruneisen_parameter": 1.2, "slope_cm-1_per_GPa": 0.6, "kinetic_energy_and_motion": "Au 68%, Sn 32%"}, {"frequency_cm-1": 81, "symmetry": "A1g", "allowed_in": "Raman", "gruneisen_parameter": 1.9, "slope_cm-1_per_GPa": 1.5, "kinetic_energy_and_motion": "Au 67%, Sn 33%"}, {"frequency_cm-1": 116, "symmetry": "Eu", "allowed_in": "infrared", "gruneisen_parameter": 2.6, "slope_cm-1_per_GPa": 3.0, "kinetic_energy_and_motion": "Sn 57%, Cu 37%"}, {"frequency_cm-1": 116, "symmetry": "Eg", "allowed_in": "Raman", "gruneisen_parameter": 3.7, "slope_cm-1_per_GPa": 4.1, "kinetic_energy_and_motion": "Sn 68%, Au 32%"}, {"frequency_cm-1": 134, "symmetry": "A2u", "allowed_in": "infrared", "gruneisen_parameter": 2.3, "slope_cm-1_per_GPa": 3.0, "kinetic_energy_and_motion": "Sn 59%, Au 40%"}, {"frequency_cm-1": 143, "symmetry": "B2u", "allowed_in": "neither Raman nor infrared", "gruneisen_parameter": 2.4, "slope_cm-1_per_GPa": 3.3, "kinetic_energy_and_motion": "Cu 100%"}, {"frequency_cm-1": 149, "symmetry": "A1g", "allowed_in": "Raman", "gruneisen_parameter": 2.6, "slope_cm-1_per_GPa": 3.8, "kinetic_energy_and_motion": "Sn 67%, Au 33%"}, {"frequency_cm-1": 171, "symmetry": "Eu", "allowed_in": "infrared", "gruneisen_parameter": 2.04, "slope_cm-1_per_GPa": 3.4, "kinetic_energy_and_motion": "Cu 79%, Au 19%"}, {"frequency_cm-1": 172, "symmetry": "A2u", "allowed_in": "infrared", "gruneisen_parameter": 2.28, "slope_cm-1_per_GPa": 3.8, "kinetic_energy_and_motion": "Cu 83%"}], "bulk_modulus_GPa": 103, "percent_change_of_axes_for_1_percent_of_volume": {"a": 0.42, "c": 0.16}}, "structure": {"cell": {"a": 4.109, "c": 12.839}, "sites": [["Cu", "4c", 0, 0.5, 0], ["Au", "4e", 0, 0, 0.1312], ["Sn", "4e", 0, 0, 0.3451]], "relaxed_in": "r²SCAN", "starting_structure": "a calculated one from the Materials Project"}, "ground_state": {"method": "r²SCAN", "program": "dft", "energy_above_hull_meV_per_atom": 24, "magnetic_order": "none"}, "notes_on_the_results": {"notes": ["If it's really a metal, free electrons largely hide the infrared lines.", "A separate calculation of its harmonic spectrum, by frozen waves, found no imaginary mode at its own wavevectors."]}, "run_times": {"this_property": ["r²SCAN relaxation in a fixed cell, 7 runs (6 atoms, 800 k-points): from 6 s (1 step) to 11 s (3 steps) on 16 vCPUs (AMD EPYC), summing to 58 s.", "r²SCAN DFPT Γ-point phonons with their ground state, 3 runs (6 atoms, 800 k-points): 4.9 to 6.5 min each on 16 vCPUs (AMD EPYC), summing to 18 min.", "Together these used 5.0 vCPU-hours."]}}